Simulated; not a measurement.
{"formula": "MnFeSb6", "space_group": "C2/m", "property": "orbital make-up of the electronic states", "method": {"name": "r²SCAN+rVV10, with Löwdin's projections of the states", "program": "our DFT code", "known_error": "In our tests on 61 crystals, our DFT code and VASP agreed within 0.05 eV on a centre and 1 point on a share nine times in ten, but another choice of orbitals often changes a share by 10 to 60% of itself, and typically moves a centre by 0.1 eV, or by 0.3 for an early metal's d and 0.7 for a metal's p."}, "notes": ["Our DFT code projects the states on free atoms' orbitals, made orthogonal by Löwdin's method, and our own script averages over energy, so counts and shares are approximate.", "A shell's centre is the mean energy of the middle 80% of its filled states, over all its element's atoms, and its marks are the means around their 10% and 90% points. Its count includes its share of the bonds, so a formally empty shell has one too.", "Energies are from the Fermi level, and states are counted down to −12 eV, or −17 for Sb 5s and Sb 5p. A shell may have gaps between its marks, so its centre is a mean and needn't be a level. Weight in a distant band can pull a mark far out, and the centre too.", "Densities of states are of both spins, and are converged to about 5%, except beside narrow peaks and in dips. Those at the Fermi level are averaged over about 0.1 eV, so beside a steep edge they take in its tail.", "The rest of the states lies in shells that aren't named, such as most elements' outer s, or in no orbital, as between the atoms. Most metals' empty p shells aren't projected on, so their neighbours' counts and shares take in part of that weight.", "These states are calculated without spin–orbit coupling, which would split Sb 5p.", "The remaining notes are on the crystal's structure and ground state.", "r²SCAN puts the magnetic metals Cr, Fe and Co too low in energy beside many of their compounds, so one that has been made can seem unstable, most of all where that element is among its competing phases.", "r²SCAN+rVV10 can give a metal moments that are too large, or that the real one lacks, and can choose the wrong order."], "structure": {"cell": {"a": 13.038, "b": 9.192, "c": 9.278, "beta": 134.62}, "sites": [["Mn", "4e", 0.25, 0.25, 0], ["Fe", "4f", 0.25, 0.25, 0.5], ["Sb", "4i", 0.1484, 0, 0.7993], ["Sb", "4i", 0.176, 0, 0.5175], ["Sb", "8j", 0.0108, 0.3439, 0.35], ["Sb", "8j", 0.1545, 0.1624, 0.1666]], "relaxed_in": "r²SCAN+rVV10", "starting_structure": "a calculated one from the Alexandria database"}, "values": {"filled_shells": {"Mn 3d": {"electrons_per_atom": 5.6, "centre_eV": -3.27, "lower_mark_eV": -4.5, "upper_mark_eV": -1.6}, "Fe 3d": {"electrons_per_atom": 7.2, "centre_eV": -1.43, "lower_mark_eV": -3.3, "upper_mark_eV": -0.6}, "Sb 5s": {"electrons_per_atom": 1.7, "centre_eV": -9.39, "lower_mark_eV": -11.7, "upper_mark_eV": -5.2}, "Sb 5p": {"electrons_per_atom": 3.3, "centre_eV": -3.1, "lower_mark_eV": -7.2, "upper_mark_eV": -1.0}}, "states_at_the_fermi_level_per_eV_per_atom": 0.016, "mean_states_per_eV_per_atom_in_ranges_from_the_fermi_level": {"−1.5 to 0 eV": 0.77, "−0.3 to 0 eV": 0.034, "0 to 0.3 eV": 0.15, "0 to 1.5 eV": 0.51}, "shares_at_the_fermi_level_percent": {"Sb 5p": 35, "Fe 3d": 27, "Mn 3d": 23, "Sb 5s": 9, "the rest": 6}, "states_at_the_fermi_level_per_eV_per_atom_of_its_element": {"Mn 3d": 0.03, "Fe 3d": 0.035, "Sb 5s": 0.002, "Sb 5p": 0.007}}, "ground_state": {"method": "r²SCAN+rVV10", "program": "our DFT code", "energy_above_hull_meV_per_atom": 36, "magnetic_order": "ferrimagnetic"}, "notes_on_the_results": {"notes": ["Within 1.5 eV of the Fermi level the density of states, per eV and atom and averaged over about 0.1 eV, is highest (1.27) at −0.85 eV. Within 1.5 eV of the Fermi level it is lowest (0.012) at −0.10 eV."]}, "run_times": {"this_property": ["Our DFT code, r²SCAN+rVV10 single point with density of states (16 atoms, 6×6×6 k-mesh, 10×10×10 k-mesh for the density of states, spin-polarised): 5.2 min on 16 vCPUs (AMD EPYC)."]}}